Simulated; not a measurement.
{"formula": "V2OBr3", "space_group": "P2_1/m", "property": "magnetic ordering temperature, exchange couplings and magnons", "method": {"name": "r²SCAN+U+rVV10 (U = 1 eV on V) fit to collinear orders' energies, with a classical Monte Carlo", "program": "The DFT code and UppASD 6.0.2", "known_error": "On oxides and fluorides with a U it was mostly too low, and came within a quarter of the measured ordering temperature for 7 of 9 in our first test but only 1 of 11 in a second, where it gave 0.1 to 2 times the measured one, and it was far too high for a ferromagnetic iodide."}, "notes": ["These values belong to the calculated collinear order, which may well not be the real one, and another order would have others.", "The couplings are from the energies of collinear orders, with the relaxed crystal held. 24 runs were made, in cells of up to 24 atoms. The k-meshes have 24 to 40 points. The order's distortion, which is averaged out of the structure, is left out of these runs too. It lowers the calculated order, so the model can understate that order's stability and its ordering temperature.", "The model leaves out anisotropy, which can hold a collinear order against a small gain.", "The Curie–Weiss temperature is much rougher than an ordering temperature, and can have the wrong sign where couplings compete.", "A coupling's neighbours are the number of such pairs that an atom of its first site has, on average.", "With a U the couplings and magnons may still be too strong. Classical spins order too low, which can hide that in the temperature.", "An element's sites are numbered as they come in the structure.", "The remaining notes are on the crystal's structure and ground state.", "A non-collinear magnetic order, of which none was calculated, may be lower.", "In our tests on five chlorides and bromides, the gap in r²SCAN with a U was up to 1.5 eV too narrow.", "r²SCAN+U+rVV10 can choose the wrong magnetic order, or give one to a crystal that really has none."], "caution": "Some of these results are doubtful; see the notes after them.", "structure": {"cell": {"a": 6.244, "b": 3.434, "c": 12.644, "beta": 100.54}, "sites": [["V", "2e", 0.2493, 0.25, 0.0012], ["V", "2e", 0.8069, 0.25, 0.5116], ["O", "2e", 0.0679, 0.25, 0.4366], ["Br", "2e", 0.453, 0.25, 0.6176], ["Br", "2e", 0.6265, 0.25, 0.1284], ["Br", "2e", 0.8764, 0.25, 0.8691]], "relaxed_in": "r²SCAN+U+rVV10 (U = 1 eV on V)", "starting_structure": "a calculated one, made by putting other elements into a structure from the Materials Project or the Crystallography Open Database and relaxing it with the learned potential PET-OMat"}, "values": {"neel_temperature_K": null, "mean_field_temperature_K": null, "curie_weiss_temperature_K": -353, "model_keeps_the_order": false, "magnon_bandwidth_meV": null, "mean_spins_with_what_they_induce_μB": {"V1": 3.0, "V2": 2.0}, "chief_couplings": [{"pair": "V2–V2", "distance_Å": 3.02, "neighbours": 2, "spins": "half opposed", "J_meV": 19.4}, {"pair": "V2–V2", "distance_Å": 3.43, "neighbours": 2, "spins": "opposed", "J_meV": -2.7}, {"pair": "V2–V2", "distance_Å": 4.16, "neighbours": 2, "spins": "half opposed", "J_meV": 4.6}, {"pair": "V1–V1", "distance_Å": 3.43, "neighbours": 2, "spins": "opposed", "J_meV": -34.6}, {"pair": "V1–V1", "distance_Å": 3.55, "neighbours": 2, "spins": "half opposed", "J_meV": -22.2}, {"pair": "V1–V1", "distance_Å": 3.58, "neighbours": 2, "spins": "half opposed", "J_meV": -18.1}, {"pair": "V1–V1", "distance_Å": 7.13, "neighbours": 4, "spins": "opposed", "J_meV": -0.36}, {"pair": "V1–V2", "distance_Å": 6.75, "neighbours": 1, "spins": "opposed", "J_meV": 0.31}]}, "ground_state": {"method": "r²SCAN+U+rVV10", "program": "dft", "energy_above_hull_meV_per_atom": 142, "magnetic_order": "antiferromagnetic"}, "notes_on_the_results": {"notes": ["They are fitted to E = −Σ J e·e over pairs of unit vectors, so a positive J favours parallel spins. There are 16 couplings, out to 7.5 Å, which take in those of longer bonds. Of the couplings, 8 are too small to tell from none, and taken as none. The fit has no separate term for 6 bonds within that reach, the shortest at 5.72 Å, so their couplings are either missing or taken in by others. The model lacks a coupling between spins two steps apart along a row of neighbours, at 6.9 Å, which no order in a merely doubled cell can show. The fit misses the energies by 0.20 meV per spin, where those energies span 80 meV per spin. One of the orders lies 9.0 meV per spin below the calculated order.", "All of one atom's couplings add up to: V1 +70.4, V2 +5.18 meV. In such a sum each counts as positive where it favours this order. In the model, parallel spins lie 46 meV per spin above this order, with the structure held.", "Cooled in UppASD, the model ends in a spiral or canted state, 12 meV per spin below this order. That gain is 39.5% of the cooled state's energy. In that state the V2–V2 pairs at 3.02 Å that are opposed in this order have a mean cosine of +1.00, and the V1–V1 pairs at 3.55 Å that are parallel in this order have a mean cosine of −0.28.", "In a classical Monte Carlo (UppASD) the cooled state orders at 84 K, against 317 K in mean field. Since that state isn't the collinear order that was calculated, neither of its temperatures is given as a value. In one direction its order has next to no stiffness, since its layers or chains are hardly coupled or since couplings cancel, and a lone layer or chain of such spins never quite orders. So the Monte Carlo's figure is only an estimate: the temperature at which the order spreads across the finite sample that was simulated, or across one of its layers. Whether and where the real crystal orders would depend on its anisotropy and on quantum fluctuations, which are left out.", "With the same couplings, quantum spins that all had one S would have mean-field and Curie–Weiss temperatures (S + 1)/S times as large as these classical ones. But the model's moments differ in size, and if the real spins do too, no such factor holds.", "The remaining notes are on the crystal's structure and ground state.", "The crystal's relaxation moved far from the starting structure.", "In rougher runs, whose k-points may differ, another magnetic order lies only 2.2 meV per V above the one that is given, and has a gap in r²SCAN+U+rVV10 that is about 0.6 eV narrower.", "In its magnetic order, a distortion strains the crystal by up to 0.5% and shifts atoms by up to 0.05 Å, which is averaged out in the structure that is given."]}, "run_times": {"this_property": ["r²SCAN+U+rVV10 single point, 19 runs (24 atoms, 24 k-points, spin-polarised): 7 to 38 s each on 16 vCPUs, summing to 7.6 min.", "r²SCAN+U+rVV10 single point, 5 runs (12 atoms, 40 k-points, spin-polarised): 33 to 61 s each on 4 vCPUs (Intel Xeon), summing to 4.2 min.", "UppASD, classical Heisenberg Monte Carlo temperature scan with the model's ground state (8 spins and 36 couplings per cell, supercells of some thousands of spins): 72 s on 16 vCPUs (Intel Xeon).", "Together these used 2.6 vCPU-hours."]}}